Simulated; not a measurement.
{"formula": "Zr2VZnN", "space_group": "P4/mmm", "property": "Bader charges", "method": {"name": "r²SCAN, with Bader's analysis of the density", "program": "our DFT code", "known_error": "In our tests on over 100 crystals, our DFT code's and VASP's mean charges of an element differed by 0.01 e in the median, and by about 0.3 e at most, in perchlorates, where our DFT code's match a calculation with all the electrons."}, "notes": ["A Bader charge is not an oxidation state: in a salt it's usually smaller, and in an alloy it also counts how the atoms share the space.", "Our own script averages the atoms' charges, and gives any maximum of the density on a bond between two like atoms of a non-metal or metalloid to those atoms.", "Electrons between the atoms, as in an electride, count as an atom's unless the density has a maximum there."], "caution": "The crystal's structure or ground state is in some doubt; see the notes after the results.", "structure": {"cell": {"a": 4.486, "c": 3.902}, "sites": [["Zr", "2e", 0, 0.5, 0.5], ["V", "1a", 0, 0, 0], ["Zn", "1c", 0.5, 0.5, 0], ["N", "1b", 0, 0, 0.5]], "relaxed_in": "r²SCAN", "starting_structure": "a calculated one from the Alexandria database"}, "values": {"mean_charges_e": {"Zr": 1.37, "V": 0.62, "Zn": -1.31, "N": -2.05}, "mean_basin_volumes_Å3": {"Zr": 15.4, "V": 14.0, "Zn": 22.2, "N": 11.6}}, "ground_state": {"method": "r²SCAN", "program": "our DFT code", "energy_above_hull_meV_per_atom": 45, "magnetic_order": "antiferromagnetic"}, "notes_on_the_results": {"notes": ["The remaining notes are on the crystal's structure and ground state.", "Only some starts reach its moments, and DFT often gives such a metal moments that the real one lacks, so this one's may not be real.", "The ground state's bands, in r²SCAN, touch or overlap only slightly, and that functional can close a real gap."]}, "run_times": {"this_property": ["Our DFT code, r²SCAN single point with Bader charges (10 atoms, 576 k-points, spin-polarised): 11 s on 16 vCPUs (AMD EPYC)."]}}